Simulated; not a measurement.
{"formula": "CaPd5P2", "space_group": "Immm", "property": "surface energy and work function", "of": {"face": "(0 0 1)", "terminations": ["CaPd, with 2 Pd at 1.45 Å beneath it as cut", "2 Pd, with 2 P at 0.89 Å beneath it as cut"]}, "method": {"name": "r²SCAN on a slab", "program": "dft", "known_error": "In our r²SCAN tests, work functions were 0.2 eV too low on average and up to 0.7 (37 faces of 16 crystals), and five elements' mean surface energies within 21% of measurement; compounds' are untested."}, "notes": ["The surface stress is rough: in our test on one face of a metal, it went from 0.8 to 1.9 N/m with the mesh and the thickness.", "The cut breaks 21.4 Pd–Pd (2.84 to 2.90 Å), 7.1 Ca–P (3.11 Å) and 3.6 Pd–P (2.32 Å) bonds per nm², for the two new faces together.", "The slab's two sides differ, so its energy and stress are their means, and any pair of numbers is in the order of the terminations.", "The slab is bare and stoichiometric. A learned potential (PET-OMat) chose its cut and starting positions, from which r²SCAN relaxed it, with its middle held. A reconstruction may have been missed, and no other thickness was tried."], "structure": {"cell": {"a": 4.043, "b": 6.951, "c": 9.356}, "sites": [["Ca", "2a", 0, 0, 0], ["Pd", "2d", 0.5, 0, 0.5], ["Pd", "8l", 0, 0.198, 0.3452], ["P", "4j", 0.5, 0, 0.2525]], "relaxed_in": "r²SCAN", "starting_structure": "a calculated one from the Open Quantum Materials Database", "slab": {"atoms": 24, "thickness_A": 14.0, "surface_cell": {"a": 4.04, "b": 6.95, "gamma": 90.0}}}, "values": {"mean_surface_energy_J_per_m2": 1.18, "work_function_eV": [2.86, 4.66], "mean_tensile_surface_stress_averaged_over_directions_N_per_m": 0.8, "outer_atoms_move_out_from_slab_middle_A": [{"Ca": -0.3, "Pd": -0.04}, {"Pd": -0.16}]}, "ground_state": {"method": "r²SCAN", "program": "dft", "energy_above_hull_meV_per_atom": 47, "magnetic_order": "none"}, "notes_on_the_results": {"notes": ["Another cut of this face gives 1.21 J/m²."]}, "run_times": {"this_property": ["The learned potential PET-OMat, first guess at the structure, which DFT may not use (8 atoms): 12 s on 4 vCPUs (AMD EPYC).", "The learned potential PET-OMat, screening and relaxations of candidate slabs, 3 runs (at most 112 atoms): from 51 s (1 face) to 4.8 min (12 faces) on 16 vCPUs, summing to 6.7 min.", "r²SCAN relaxation in a fixed cell, 5 runs (cell with vacuum): from 63 s (48 atoms, 30 k-points, 5 steps) to 2.5 min (48 atoms, 30 k-points, 11 steps) on 16 vCPUs, summing to 7.2 min.", "r²SCAN single point, 9 runs: from 12 s (8 atoms, 1,568 k-points) to 78 s (48 atoms, 63 k-points, cell with vacuum) on 16 vCPUs, summing to 6.5 min.", "r²SCAN single point (8 atoms, 1,728 k-points): 78 s on 4 vCPUs (Intel Xeon 6975P-C).", "Together these used 5.5 vCPU-hours.", "These runs were for 5 cuts of its faces together."]}}